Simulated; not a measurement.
{"material": "amorphous Ge₁₆Sb₁₃Se₇₁", "nominal_atomic_percent": {"Ge": 16.0, "Sb": 13.0, "Se": 71.0}, "how_its_cells_were_made": "A learned potential (a NEP) cooled 6 melts of about 100 atoms (starting temperature 1200 K) at 0.7 K/ps, under 0.3 GPa, and another, PET-MAD, annealed them. VASP, in r²SCAN+rVV10 without spin, then relaxed each glass's atoms and volume at 0 K. The melts were cooled under a load, which was chosen to bring six trial glasses near their measured densities. So fast a quench leaves more disorder than a real glass has, and the composition may really crystallise or unmix.", "cell": "Number 2 of 6. One cell's values scatter about the glass's.", "atoms_in_the_cell": {"Ge": 16, "Sb": 14, "Se": 73}, "structure": {"method": "A learned potential's quench, last relaxed in r²SCAN+rVV10 by our DFT code.", "cubic_cell_side_angstrom": 14.607, "positions_angstrom": {"Ge": [[3.59, 10.85, 11.08], [8.2, 11.68, 0.47], [11.92, 7.43, 14.56], [3.45, 5.25, 3.55], [3.85, 10.04, 6.31], [13.93, 0.03, 13.27], [9.87, 13.81, 2.85], [4.81, 1.75, 12.9], [3.36, 7.67, 9.01], [0.73, 0.03, 7.6], [13.58, 14.06, 2.3], [10.06, 6.39, 6.51], [7.22, 0.68, 0.61], [12.24, 6.32, 9.31], [8.33, 0.78, 5.82], [9.58, 4.61, 10.89]], "Sb": [[9.47, 9.83, 12.19], [3.53, 7.91, 0.93], [5.43, 1.35, 8.06], [8.25, 4.15, 4.77], [6.6, 12.27, 10.98], [1.31, 11.85, 3.29], [11.61, 12.71, 7.38], [10.92, 1.65, 11.84], [0.13, 7.38, 11.08], [5.02, 10.98, 3.34], [8.54, 7.97, 1.96], [2.39, 3.27, 6.72], [14.2, 7.43, 2.74], [0.51, 11.51, 13.44]], "Se": [[5.25, 6.98, 7.73], [7.2, 4.75, 10.49], [14.06, 8.82, 4.99], [4.46, 3.75, 8.23], [1.97, 5.94, 9.54], [0.93, 14.18, 9.93], [14.29, 3.6, 3.01], [11.89, 14.3, 3.96], [7.09, 9.26, 5.06], [4.4, 4.11, 12.66], [3.36, 9.1, 4.21], [10.04, 2.32, 5.39], [3.84, 1.02, 0.37], [13.62, 1.59, 7.13], [7.41, 9.86, 10.55], [6.09, 9.26, 7.11], [10.76, 2.99, 9.61], [8.06, 5.27, 7.12], [4.76, 11.84, 12.86], [10.13, 8.67, 7.25], [12.63, 8.74, 12.78], [1.57, 13.95, 13.41], [4.16, 0.64, 10.88], [12.9, 12.61, 12.62], [12.45, 10.5, 4.84], [6.43, 13.11, 1.09], [10.09, 11.64, 1.91], [13.27, 5.45, 14.53], [10.1, 12.37, 9.49], [13.09, 1.04, 0.65], [7.7, 1.83, 9.19], [6.29, 1.9, 5.54], [6.52, 4.99, 12.77], [1.82, 6.4, 4.94], [6.69, 6.06, 1.84], [4.62, 11.78, 9.2], [14.57, 4.83, 4.99], [12.41, 4.41, 1.86], [10.23, 9.68, 5.13], [2.7, 0.68, 6.48], [1.26, 10.8, 10.93], [9.45, 1.01, 1.31], [5.58, 2.11, 1.56], [12.13, 0.4, 8.53], [4.34, 8.46, 11.28], [11.21, 10.47, 10.39], [3.28, 3.02, 4.23], [10.08, 6.85, 10.21], [7.09, 9.6, 0.38], [3.26, 12.01, 1.63], [10.07, 3.81, 13.06], [8.3, 14.44, 8.02], [4.29, 12.24, 5.57], [12.05, 8.64, 1.97], [2.04, 1.59, 10.39], [8.32, 13.36, 4.57], [9.6, 6.7, 14.56], [2.18, 9.44, 7.88], [11.94, 5.14, 7.29], [0.95, 14.47, 3.49], [13.5, 1.93, 11.91], [13.46, 5.09, 10.89], [1.14, 8.92, 1.18], [13.71, 11.56, 8.39], [2.67, 8.07, 13.03], [7.11, 1.11, 12.86], [10.14, 6.02, 4.19], [5.64, 6.22, 3.97], [9.02, 12.34, 12.95], [13.51, 8.26, 8.97], [2.86, 5.41, 1.29], [0.24, 12.54, 6.57], [13.85, 11.81, 1.63]]}}, "density": {"method": "The volume that VASP's r²SCAN+rVV10 gave after the learned potential's quench.", "known_error": "It was about 4% under the measured density in 32 chalcogenide glasses and films.", "g_per_cm3": 4.6}, "thermal_conductivity": {"method": "Calculated by the harmonic theory of Allen and Feldman, in r²SCAN+rVV10 without spin, by our plane-wave PAW DFT code. That relaxed the cell's atoms again at its volume, to 0.003 eV/Å, and found its force constants by perturbation theory, at 300 eV and Γ. They were interpolated to 4×4×4 wavevectors, with the long-ranged forces of the Born charges. A mode's diffusivity sums its couplings to the others by the heat flux, and we gave that sum's delta function a Gaussian's standard deviation of 0.35 meV, which is four spacings of the lower half of the modes. The modes have Bose–Einstein statistics, and the structure is frozen at every temperature. Anharmonicity, the long free paths of sound waves, any electrons' heat and a film's interfaces are left out.", "known_error": "It usually reads low, and it failed its check on changes. For about 35 chalcogenide glasses and films at room temperature, it gave a median of about 0.75 of the measured value, and 0.6 to 1.15 for eight in ten. Most bulk selenides read about 0.7, as did Ge₂Sb₂Te₅, the best-measured film, while one laboratory's films and two Te-rich glasses mostly read high. It followed the changes among bulk Ge–Ga–Se glasses, but among like tellurides it did worse than assuming none. Other temperatures are unchecked, and many such glasses soften or crystallise below 600 K.", "at_300_k_w_per_m_k": 0.146, "along_x_y_and_z_at_300_k_w_per_m_k": [0.168, 0.12, 0.151], "by_temperature_w_per_m_k": {"100 K": 0.134, "150 K": 0.141, "200 K": 0.144, "250 K": 0.145, "300 K": 0.146, "400 K": 0.147, "500 K": 0.148, "600 K": 0.148}}, "dielectric_response": {"method": "Perturbation theory in r²SCAN+rVV10 by our DFT code, on one shifted k-point, with the ions' part from the harmonic modes at Γ. One soft mode can dominate that part in a cell.", "known_error": "These weren't checked against measurements, and defect levels in a quenched cell's gap can inflate them. In 99 chalcogenide cells the electronic constant was a median 6% above that of a method in VASP, and the static one 9%.", "electronic_dielectric_constant": 7.84, "static_dielectric_constant": 12.2, "mean_born_charges_e": {"Ge": 2.49, "Sb": 2.8, "Se": -1.08}}, "run_times": ["r²SCAN+rVV10 relaxation, perturbation theory with a field and Allen–Feldman sums in our DFT code (103 atoms): 1,176 s on 16 vCPUs (AMD EPYC)."]}